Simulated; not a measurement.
{"formula": "Ga8As7P", "space_group": "F-43m", "property": "barrier to an ion's migration", "of": {"ion": "Ga", "charge": 3, "mechanism": "interstitial", "path": "the easiest"}, "method": {"name": "r²SCAN in a supercell, on paths from nudged elastic bands in the learned potential PET-MAD", "program": "The DFT code, with UPET 0.3.1 and ASE 3.30 for the paths", "known_error": "For insulators' own interstitials we have compared only four barriers with measurements, and plain r²SCAN was 0.2 to 0.4 eV too low for F in three fluorites, and 0.06 for Ag in AgBr."}, "notes": ["The remaining notes are on the crystal's structure and ground state.", "The gap in r²SCAN is typically 20 to 30% too narrow, by our tests."], "values": {"barrier_eV": null}, "structure": {"cell": {"a": 11.278}, "sites": [["Ga", "16e", 0.1251, 0.1251, 0.1251], ["Ga", "16e", 0.6227, 0.6227, 0.6227], ["As", "4a", 0, 0, 0], ["As", "24g", -0.0001, 0.25, 0.25], ["P", "4b", 0.5, 0.5, 0.5]], "relaxed_in": "r²SCAN", "starting_structure": "an ordered model of a disordered alloy, made by putting other elements into a structure from the Materials Project or the Crystallography Open Database and relaxing it with the learned potential PET-OMat"}, "ground_state": {"method": "r²SCAN", "program": "dft", "energy_above_hull_meV_per_atom": 3, "magnetic_order": "none"}, "notes_on_the_results": {"notes": ["No barrier is given, since with the charge of Ga as a simple ion, the supercell of one of the interstitial's forms has no gap left, so either that isn't its charge or the supercell is too small.", "The search ran in the learned potential PET-MAD, in a supercell of 64 atoms that repeats every 11.3 Å, with the crystal's lattice held. The interstitial is made by adding Ga³⁺, against a uniform background charge. A real interstitial may take a lower charge than that.", "As the potential relaxes it in this supercell, without DFT, the interstitial can rest in several forms. Form A is at (0.25, 0.25, 0.75), with 4 Ga at 2.63 Å and 6 As at 2.88 Å. Form B, which is 0.08 eV higher, is at (0.25, 0.75, 0.75), with 4 Ga at 2.59 Å and 6 As at 2.88 Å. Form C, which is 0.11 eV higher, is at (0.24, 0.00, 0.00), with 5 As at 2.82 to 2.90 Å, 1 P at 2.94 Å and 4 Ga at 2.59 Å. Form D, which is 0.15 eV higher, is at (0.13, 0.13, 0.87), with 4 As at 2.52 Å and 6 Ga at 2.93 to 2.96 Å. In r²SCAN, form D is the lowest, and form B is 0.61 eV higher, form A is 0.69 eV higher and form C is 0.72 eV higher.", "Energies are counted from the interstitial's lowest form, and the potential's values, in the same supercell, are in brackets. Those, and the lengths of the hops, come from structures that the potential relaxed and DFT didn't. The interstitial's hops calculated in r²SCAN are one from form D to form A, of 2.42 Å along ⟨111⟩, with its saddle at 0.65 eV (0.76); one from form D to form C, of 2.41 Å along ⟨111⟩, at 0.75 eV (0.84).", "DFT's steps broke off before they had settled the saddle at 0.75 eV, so that energy is only the last step's, and is no result. The potential's own energies, on structures that it relaxed and DFT didn't, give 0.84 eV in this supercell. Taken as they stand, DFT's give a path in all three directions at 0.75 eV. That figure comes from a run that broke down, so it is no result.", "In the supercell the potential has 0.84 eV for the saddle that limits its own easiest path, and on the same structures, with no atom moved, a second potential, PET-OMat, has 1.19 eV."]}, "run_times": {"this_property": ["The learned potential PET-MAD, relaxations and nudged elastic bands for an interstitial's hops (65 atoms, at least 3 paths, minima and saddles relaxed again with 257 atoms): 2.7 min on 16 vCPUs (AMD EPYC).", "The learned potential PET-MAD, finite-difference Hessian to precondition DFT's steps, 6 runs (65 atoms): 44 to 66 s each on 4 vCPUs, summing to 5.5 min.", "r²SCAN single point, 26 runs (65 atoms, 1 k-point, charged cell): 33 to 45 s each on 4 vCPUs, summing to 17 min.", "Together these used 2.2 vCPU-hours."]}}